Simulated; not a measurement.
{"material": "amorphous SiO₂/largely crystalline HfO₂ with an oxide layer of 75% Zr and 25% Ce", "family": "dipole layers between amorphous silica and largely crystalline hafnia", "design": {"dopant": "Ce", "codopant": "Zr", "share": 75}, "added_cations_1e14_per_cm2": {"Ce": 1.81, "Zr": 5.44}, "method": "Learned potentials made this structure. NEP89 quenched the two films, and PET-MAD relaxed them, and then, with every mass set to 25 u, melted the middle of the stack at 5000 K, held it at 3200 K for 4.5 ps, cooled it to 1400 K in 9 ps and then to 100 K, and relaxed it. r²SCAN at 500 eV (PAW, Γ point, dipole correction) then relaxed it for up to 12 steps, towards 0.12 eV/Å. Atoms tagged 0 stayed where the potentials put them, and those tagged 2 moved as one body. The undoped stacks' and crystalline oxides' values were calculated beforehand in the DFT code, with the same PAW files. A threshold shift is the vacuum step of a blank, which is the same stack with a layer of HfO₂, less this stack's.", "check_against_measurements": "This method missed its check: for six elements, differences between mean shifts were 0.32 V off, where 0.25 was allowed and predicting no change gives 0.44. That supports a large change's direction, and not its size. The other quantities are unchecked. No measured shift was compared for Ce. No measured shift was compared for Zr.", "limits": "There is no silicon channel, gate metal or fixed charge, and the layer was put at the interface by hand. The potentials have no explicit long-range electrostatics. PET-MAD's energies favour large dipoles more than r²SCAN's do, so it probably exaggerates differences between layers. The slab's free faces can set its gap. The melt's height is fixed by an assumed volume for each oxide, which the added thickness mostly repeats.", "note": "This is one small glass. Its step scatters from glass to glass by 0.6 to 1.2 V, depending on the layer, so only the mean of many is a prediction. A state's shares are as the DFT code divides it among the atoms, and another division would give other shares.", "zero_of_the_shifts": "The blank only adds HfO₂ to HfO₂, which should shift nothing, yet its vacuum step lies 0.26 ± 0.05 V from that of the stack with no layer, for an unknown cause. So the zero of these shifts is unsure by about that much, and those from the blank were mostly more negative than the measured ones.", "threshold_shift_of_all_cells_V": {"mean": -0.289, "standard_error": 0.06, "cells": 124, "mean_from_the_stack_with_no_layer": -0.02}, "r2SCAN": {"vacuum_step_hafnia_less_silica_eV": -1.439, "slab_gap_eV": 1.502, "highest_filled_state_shares": {"Si": 0.0, "O": 0.95, "Hf": 0.04, "Zr": 0.0, "Ce": 0.01}, "lowest_empty_state_shares": {"Si": 0.0, "O": 0.03, "Hf": 0.0, "Zr": 0.0, "Ce": 0.96}, "threshold_shift_V": -0.644, "largest_force_left_eV_per_angstrom": 0.859, "dopants": {"Ce": {"effective_coordination_number": 5.38, "oxygen_bond_angstrom": 2.252, "share_of_its_oxygens_on_Si": 0.27, "share_of_its_oxygens_on_Hf": 0.64}, "Zr": {"effective_coordination_number": 5.07, "oxygen_bond_angstrom": 2.062, "share_of_its_oxygens_on_Si": 0.55, "share_of_its_oxygens_on_Hf": 0.23}}, "Si_O_Si_bridges": 40, "oxygens_on_one_Si": 16, "O_O_bonds": 0}, "structure_from_the_learned_potentials": {"cell_angstrom": [10.5, 10.5, 29.0], "elements": "Si Si Si O O Si O Si O O O O O Si O Si O Si O O O Si O O Si O O O O O Si Si Si O Si Si O Si O O O O Si O Si O O O O O Si Si O O O Si Si O O O Si O O Si O O O O O O O O Hf O O O Hf O O O O O O O O O O O Hf Hf O O O O Hf O Hf Hf Hf Hf Hf O O O O Hf O Hf O Hf Hf O O O O Hf O O Hf O Hf Hf Hf O O Hf Hf O Hf Hf O O O O Hf O O O O O O O O O O Zr O O Zr O O Zr Zr O Ce O O O O O Zr O O Ce O Zr O O", "tags": "100000100111101010100010000011111100110000011010001111111110111101101000122212212212222111111221112121211212122211211122211221112212212111221221111111111111111111111111", "positions_angstrom": [[4.656, 9.824, 15.464], [4.351, 6.326, 8.676], [2.448, 8.462, 7.827], [2.838, 4.144, 5.987], [7.627, 9.33, 5.13], [5.653, 1.527, 7.577], [5.085, 0.796, 8.917], [7.677, 0.293, 5.824], [6.146, 0.677, 6.257], [8.908, 6.519, 12.152], [7.89, 8.867, 11.579], [4.131, 8.505, 16.238], [8.916, 0.659, 16.34], [7.079, 5.138, 5.93], [7.828, 0.36, 13.373], [1.261, 4.443, 6.237], [3.96, 6.321, 10.233], [0.442, 7.311, 6.178], [4.033, 9.872, 10.979], [1.574, 8.473, 6.444], [0.241, 3.421, 5.436], [9.214, 2.897, 5.752], [5.487, 2.106, 12.706], [8.537, 1.519, 5.093], [8.112, 7.9, 5.76], [5.745, 7.101, 8.518], [7.882, 7.853, 7.38], [10.353, 6.924, 7.629], [9.93, 3.769, 9.904], [0.511, 1.938, 11.435], [0.302, 7.34, 9.158], [9.567, 2.402, 10.679], [8.351, 9.388, 13.062], [0.776, 5.999, 9.915], [7.291, 6.694, 8.37], [4.309, 4.074, 6.666], [2.204, 6.843, 17.631], [0.931, 9.427, 13.886], [3.362, 9.729, 8.175], [4.557, 2.524, 6.978], [8.149, 4.062, 5.368], [8.451, 0.153, 7.242], [8.473, 1.536, 8.11], [9.791, 8.147, 10.086], [3.769, 0.082, 9.517], [7.405, 5.312, 7.521], [1.497, 8.403, 9.11], [3.285, 7.091, 7.742], [7.002, 2.208, 8.18], [9.685, 7.836, 5.325], [3.573, 9.321, 12.473], [8.591, 7.532, 10.953], [7.858, 6.6, 9.842], [3.731, 5.075, 12.531], [8.481, 2.663, 11.785], [9.808, 4.346, 15.089], [2.054, 2.255, 10.826], [9.117, 1.298, 9.58], [5.952, 6.414, 12.071], [4.376, 4.826, 8.1], [4.354, 6.376, 11.806], [6.994, 2.397, 15.387], [2.031, 3.689, 10.116], [0.794, 4.474, 9.429], [0.984, 4.418, 7.857], [2.567, 1.145, 9.8], [1.297, 8.228, 14.864], [9.368, 2.627, 7.35], [9.979, 9.372, 13.203], [7.318, 6.586, 5.195], [1.026, 5.926, 5.599], [5.529, 4.662, 5.74], [1.237, 9.881, 19.81], [3.812, 6.321, 22.084], [6.3, 1.074, 23.843], [3.812, 9.82, 22.086], [6.546, 2.799, 19.774], [6.342, 6.321, 21.887], [1.095, 6.317, 21.908], [5.158, 4.475, 20.093], [6.299, 4.572, 23.841], [3.5, 1.067, 23.904], [2.484, 1.076, 20.111], [8.739, 8.069, 23.907], [1.054, 4.567, 23.864], [6.299, 8.077, 23.837], [9.069, 2.814, 22.092], [5.12, 2.558, 18.318], [6.491, 9.736, 19.806], [3.793, 8.127, 18.251], [7.708, 8.058, 20.136], [4.825, 4.396, 16.437], [6.32, 9.709, 15.546], [6.341, 9.828, 21.883], [2.351, 6.318, 23.487], [6.849, 6.288, 15.406], [1.326, 6.379, 19.73], [9.068, 4.562, 18.554], [10.187, 1.066, 22.387], [1.222, 2.804, 19.765], [7.592, 9.819, 23.471], [2.457, 8.084, 19.869], [1.096, 9.819, 21.906], [0.025, 1.1, 20.265], [10.323, 2.899, 18.224], [2.351, 2.816, 23.487], [10.328, 6.308, 18.284], [10.184, 4.566, 22.389], [4.833, 6.333, 18.351], [7.592, 6.318, 23.474], [2.351, 9.818, 23.488], [9.068, 9.817, 22.09], [10.44, 8.054, 20.267], [7.451, 1.011, 19.221], [6.344, 2.817, 21.884], [3.773, 0.996, 18.572], [0.506, 5.432, 15.102], [5.169, 1.045, 20.309], [7.592, 2.815, 23.473], [3.499, 8.068, 23.903], [4.93, 4.57, 22.368], [0.721, 6.985, 16.276], [6.409, 6.335, 19.743], [1.096, 2.812, 21.905], [3.815, 2.819, 22.088], [9.107, 8.055, 18.673], [4.013, 4.314, 18.295], [10.454, 2.852, 14.898], [4.929, 8.072, 22.365], [4.932, 1.07, 22.367], [7.506, 9.182, 17.872], [1.055, 8.069, 23.864], [8.738, 4.565, 23.905], [7.712, 6.406, 18.127], [10.185, 8.068, 22.389], [10.325, 9.711, 18.297], [6.159, 4.302, 13.9], [9.401, 7.888, 16.457], [1.056, 1.07, 23.864], [8.742, 1.065, 23.906], [7.827, 8.166, 14.043], [9.069, 6.318, 22.095], [3.498, 4.57, 23.902], [4.281, 9.882, 13.841], [2.43, 4.712, 19.582], [7.389, 6.071, 13.384], [7.703, 4.578, 20.058], [2.416, 10.008, 18.072], [7.429, 8.058, 16.1], [5.059, 9.846, 18.399], [8.978, 4.602, 16.451], [7.297, 2.307, 13.341], [1.407, 2.021, 13.787], [3.714, 7.723, 12.438], [0.203, 1.019, 17.014], [10.448, 4.567, 20.229], [1.99, 9.722, 12.668], [2.561, 2.66, 18.096], [8.634, 4.439, 13.97], [2.809, 2.847, 14.728], [6.739, 4.324, 16.067], [5.166, 8.054, 20.195], [7.397, 3.373, 17.894], [6.848, 0.948, 16.985], [1.06, 0.318, 14.789], [4.306, 3.475, 13.509], [2.823, 2.323, 12.236], [4.454, 0.728, 16.273]]}, "structure_after_r2SCAN": {"cell_angstrom": [10.5, 10.5, 29.0], "elements": "Si Si Si O O Si O Si O O O O O Si O Si O Si O O O Si O O Si O O O O O Si Si Si O Si Si O Si O O O O Si O Si O O O O O Si Si O O O Si Si O O O Si O O Si O O O O O O O O Hf O O O Hf O O O O O O O O O O O Hf Hf O O O O Hf O Hf Hf Hf Hf Hf O O O O Hf O Hf O Hf Hf O O O O Hf O O Hf O Hf Hf Hf O O Hf Hf O Hf Hf O O O O Hf O O O O O O O O O O Zr O O Zr O O Zr Zr O Ce O O O O O Zr O O Ce O Zr O O", "tags": "100000100111101010100010000011111100110000011010001111111110111101101000122212212212222111111221112121211212122211211122211221112212212111221221111111111111111111111111", "positions_angstrom": [[4.286, 9.546, 15.39], [4.351, 6.326, 8.676], [2.448, 8.462, 7.827], [2.838, 4.144, 5.987], [7.627, 9.33, 5.13], [5.653, 1.527, 7.577], [5.054, 0.818, 8.929], [7.677, 0.293, 5.824], [6.146, 0.677, 6.257], [8.779, 6.572, 12.168], [7.737, 8.884, 11.367], [3.745, 8.185, 16.079], [8.44, -0.192, 16.049], [7.079, 5.138, 5.93], [7.578, 0.397, 13.18], [1.261, 4.443, 6.237], [3.911, 6.225, 10.215], [0.442, 7.311, 6.178], [3.888, 9.865, 10.963], [1.574, 8.473, 6.444], [0.241, 3.421, 5.436], [9.214, 2.897, 5.752], [5.209, 2.098, 12.972], [8.537, 1.519, 5.093], [8.112, 7.9, 5.76], [5.745, 7.101, 8.518], [7.882, 7.853, 7.38], [10.353, 6.924, 7.629], [9.891, 3.774, 9.877], [0.415, 1.931, 11.424], [0.295, 7.339, 9.162], [9.501, 2.41, 10.644], [8.113, 9.442, 12.849], [0.753, 5.995, 9.92], [7.291, 6.694, 8.37], [4.309, 4.074, 6.666], [2.141, 6.216, 17.343], [0.662, 9.268, 13.784], [3.362, 9.729, 8.175], [4.557, 2.524, 6.978], [8.149, 4.062, 5.368], [8.451, 0.153, 7.242], [8.473, 1.536, 8.11], [9.778, 8.129, 10.098], [3.713, 0.114, 9.504], [7.405, 5.312, 7.521], [1.496, 8.396, 9.11], [3.285, 7.091, 7.742], [7.002, 2.208, 8.18], [9.685, 7.836, 5.325], [3.297, 9.257, 12.372], [8.535, 7.531, 10.913], [7.863, 6.532, 9.829], [3.555, 5.052, 12.624], [8.275, 2.667, 11.605], [9.576, 4.051, 14.878], [1.981, 2.252, 10.858], [9.138, 1.266, 9.553], [5.706, 6.526, 12.163], [4.376, 4.826, 8.1], [4.127, 6.331, 11.82], [6.995, 2.369, 15.269], [1.981, 3.692, 10.161], [0.77, 4.471, 9.429], [0.984, 4.418, 7.857], [2.513, 1.177, 9.79], [0.976, 7.949, 14.617], [9.368, 2.627, 7.35], [9.737, 9.38, 13.063], [7.318, 6.586, 5.195], [1.026, 5.926, 5.599], [5.529, 4.662, 5.74], [0.91, 9.429, 19.631], [3.581, 5.804, 21.906], [6.068, 0.558, 23.665], [3.581, 9.304, 21.907], [6.292, 2.332, 19.614], [6.111, 5.805, 21.708], [0.864, 5.8, 21.729], [4.937, 3.977, 19.892], [6.068, 4.056, 23.662], [3.269, 0.55, 23.725], [2.248, 0.568, 19.954], [8.508, 7.552, 23.728], [0.823, 4.051, 23.685], [6.068, 7.561, 23.658], [8.838, 2.297, 21.913], [4.849, 2.083, 18.12], [6.152, 9.242, 19.566], [3.704, 7.454, 18.017], [7.446, 7.526, 20.026], [4.563, 3.887, 16.088], [5.933, 9.548, 15.488], [6.11, 9.311, 21.704], [2.12, 5.802, 23.308], [6.8, 6.33, 15.387], [1.12, 5.897, 19.569], [8.873, 4.058, 18.408], [9.956, 0.549, 22.208], [0.991, 2.318, 19.598], [7.361, 9.302, 23.293], [2.202, 7.7, 19.424], [0.865, 9.302, 21.727], [-0.237, 0.631, 20.076], [10.068, 2.353, 18.057], [2.12, 2.3, 23.308], [10.204, 5.815, 18.095], [9.953, 4.049, 22.211], [4.799, 5.767, 18.051], [7.361, 5.802, 23.295], [2.12, 9.302, 23.309], [8.837, 9.3, 21.911], [10.225, 7.516, 20.106], [7.118, 0.559, 18.824], [6.113, 2.3, 21.705], [3.448, 0.566, 18.345], [0.289, 5.116, 14.941], [4.975, 0.549, 20.114], [7.361, 2.299, 23.294], [3.268, 7.552, 23.724], [4.699, 4.054, 22.189], [0.594, 6.64, 16.081], [6.242, 5.78, 19.617], [0.865, 2.296, 21.726], [3.584, 2.303, 21.909], [8.818, 7.448, 18.56], [3.762, 3.843, 18.058], [10.105, 2.562, 14.51], [4.698, 7.555, 22.187], [4.7, 0.554, 22.188], [7.107, 8.547, 17.805], [0.824, 7.553, 23.685], [8.507, 4.049, 23.726], [7.608, 5.719, 18.101], [9.954, 7.552, 22.21], [9.83, 9.236, 18.295], [5.998, 4.366, 13.899], [9.283, 7.511, 16.383], [0.824, 0.553, 23.685], [8.51, 0.548, 23.727], [7.545, 8.248, 13.83], [8.838, 5.801, 21.916], [3.267, 4.053, 23.723], [3.979, 9.706, 13.784], [2.29, 4.307, 19.458], [7.218, 6.094, 13.338], [7.541, 3.976, 19.985], [1.679, 10.006, 17.735], [7.415, 8.206, 15.86], [4.571, 9.326, 18.292], [8.81, 4.153, 16.298], [7.13, 2.376, 13.212], [1.253, 1.763, 13.729], [3.298, 7.655, 12.292], [-0.253, 0.382, 16.94], [10.267, 4.071, 20.04], [1.727, 9.742, 12.601], [2.337, 2.315, 17.986], [8.405, 4.364, 13.816], [2.43, 2.784, 14.774], [6.567, 4.33, 15.984], [4.921, 7.476, 19.968], [7.064, 3.045, 17.729], [6.494, 0.902, 16.7], [0.811, 0.055, 14.815], [4.074, 3.509, 13.759], [2.709, 2.262, 12.285], [4.01, 0.416, 16.233]]}, "run_times": ["melt and quench of 2 cells with the learned potential PET-MAD, 64 runs (168 atoms): 2,177 to 7,781 s each on 4 vCPUs (AMD EPYC, Intel Xeon).", "r²SCAN relaxation, 128 runs (168 atoms): 385 to 3,536 s each on 16 vCPUs (AMD EPYC, Intel Xeon).", "HSE06 single point, 4 runs (168 atoms): 550 to 2,776 s each on 16 vCPUs (AMD EPYC, Intel Xeon)."]}